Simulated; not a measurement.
{"formula": "CsCaBr3", "space_group": "Pm-3m", "property": "spin–orbit splittings at the band edges", "method": {"name": "r²SCAN with spin–orbit coupling", "program": "dft", "known_error": "In our tests on 11 semiconductors with no atom heavier than tellurium, r²SCAN's split-off energies were typically 5% under the measured ones (in Carrier and Wei, arXiv:cond-mat/0403409), while its gaps are usually too narrow, and its spin splittings have had only one test against measurement (Sakano et al., arXiv:1205.3005)."}, "notes": ["The bands, and so the gap, were made self-consistent with spin–orbit coupling, with no atom moved.", "The crystal has an inversion, which with time reversal keeps every level twofold, so no band's spins are split.", "The remaining notes are on the crystal's structure and ground state.", "The gap of a halide in r²SCAN+rVV10 is typically 25 to 35% too narrow, by our tests."], "values": {"r²SCAN_gap_without_the_coupling_eV": 5.29, "r²SCAN_gap_with_the_coupling_eV": 5.19, "valence_top_at": "R", "conduction_bottom_at": "Γ", "valence_split_off_energy_eV": 0.26, "valence_spin_splitting_meV": 0, "valence_spin_splitting_coefficient_α_eV_Å": 0, "conduction_spin_splitting_meV": 0, "conduction_spin_splitting_coefficient_α_eV_Å": 0}, "structure": {"cell": {"a": 5.656}, "sites": [["Cs", "1a", 0, 0, 0], ["Ca", "1b", 0.5, 0.5, 0.5], ["Br", "3c", 0, 0.5, 0.5]], "relaxed_in": "r²SCAN+rVV10", "starting_structure": "a calculated one from the Materials Project"}, "ground_state": {"method": "r²SCAN+rVV10", "program": "dft", "energy_above_hull_meV_per_atom": 0, "magnetic_order": "none"}, "notes_on_the_results": {"notes": ["Without the coupling, the valence edge at R is a threefold level. With it, the edge there is fourfold, counting spins, and a twofold level lies 264 meV lower, which is the split-off energy.", "Without the coupling, the conduction edge isn't a threefold level that lies clear of the other bands, so it gets no split-off energy."]}, "run_times": {"this_property": ["r²SCAN single point, 2 runs (5 atoms): 4 s (54 k-points) and 7 s (256 k-points) on 4 vCPUs (AMD EPYC).", "r²SCAN single point with band energies, 2 runs (5 atoms, 54 k-points): 5 s (bands at 10 k-points) and 7 s (bands at 36 k-points) on 4 vCPUs (AMD EPYC).", "r²SCAN+SOC single point with band energies (5 atoms, 54 k-points, with a search for the band edges over many further k-points): 7 s on 16 vCPUs (AMD EPYC).", "Together these used 3.4 vCPU-minutes."]}}